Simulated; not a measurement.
{"material": "monolayer SnS on Ag(110)", "family": "contacts to monolayer semiconductors", "design": {"channel": "SnS", "contact": "Ag", "face": "(110)"}, "system": "monolayer SnS on Ag(110)", "channel": "SnS", "contact": "Ag", "contact_structure": "fcc", "contact_face": "(110)", "method": "One unstrained sheet on a slab of the contact, relaxed in r²SCAN+rVV10 by our DFT code, with 0.1 eV of Gaussian smearing, from a structure that the learned potential PET-MAD had chosen and relaxed. The free sheet's HSE06 band edges, with spin–orbit shifts from r²SCAN in VASP, are placed by the electrostatic potential at the sheet's innermost atoms. The values are the cells' weighted mean.", "check_against_measurements": {"summary": "Against published spectra of 18 monolayers on clean conductors (such as those of Bruix et al.), hole barriers were 0.20 eV off (root mean square, and 0.64 at worst), and the change from one channel to another 0.13 eV off, while three monolayer transistors' electron barriers (Xing et al. and Liu et al.) were 0.16 to 0.63 eV under the calculated ones. The change from one contact to another is much less sure: in those spectra it was 0.23 eV off, no better than predicting no change (0.20), and in devices, mostly of thicker flakes that were calculated as one sheet, it was 0.34 eV off against 0.42, a gain that rests on one laboratory's series, with only 5 of 14 large calculated changes measured at half their size or more. One more measured contact gave no result, as its relaxation didn't settle. A later comparison, with one spectrum each of MoSSe, WSSe, PtTe₂, phosphorene, arsenene and PbI₂ (such as that of Sakano et al.), was worse: their hole barriers were 0.38 eV off (0.73 for phosphorene), and a change of channel 0.41 eV, against 0.73 for predicting none. Beyond those, only the dichalcogenides of Mo and W, PtSe₂, InSe and GaSe were compared. The other properties, the metallic compounds and most of the other contacts weren't.", "properties": {"electron barrier": {"bar": "missed, with an error of 0.23 eV in a change of contact in spectra, against 0.20 for predicting no change, though it met the bar in devices and, over all the spectra, for a change of channel", "least_change_taken_as_resolved": "0.45 eV"}, "hole barrier": {"bar": "missed, with an error of 0.23 eV in a change of contact in spectra, against 0.20 for predicting no change, though it met the bar in devices and, over all the spectra, for a change of channel", "least_change_taken_as_resolved": "0.45 eV"}}, "failed": {"a barrier's change between two contacts, against spectra": "an error in a change of 0.23 eV, against a bar of 0.40 and 0.20 for predicting no change, though it beat that against devices"}}, "limits": "This is an ideal, clean and static contact to an undoped sheet, unlike a metal that is evaporated straight onto one. The free sheet's edges are moved rigidly, which leaves out the contact's screening of the gap and the mixing of their states. Barriers read from transistors can be far lower. Only pure Fe, Co and Ni have spin, and no charge density wave is looked for, though a contact's free top layer can relax into one. The sheet can shift one thin slab's work function by up to about 0.3 eV.", "definitions": "The electron barrier is the sheet's conduction edge less the Fermi level, and the hole barrier the Fermi level less its valence edge. The spacing is between the two facing planes of atoms. The work of separation parts the two without letting either relax.", "free_sheet": {"structure": "puckered", "lattice_A": [3.959, 4.351], "ionisation_energy_eV": 5.134, "electron_affinity_eV": 2.996}, "values": {"electron_barrier_eV": 0.723, "hole_barrier_eV": 1.415, "work_function_of_slab_underside_eV": 4.175, "vacuum_level_change_on_adding_sheet_eV": -0.278, "rigid_work_of_separation_J_per_m2": 0.884, "spacing_between_outer_planes_A": 2.314}, "cells": [{"contact_thickness": "6 planes", "contact_strains": [0.0062, -0.0287], "area_A2": 34.45, "weight": 0.5, "values": {"electron_barrier_eV": 0.741, "hole_barrier_eV": 1.397, "work_function_of_slab_underside_eV": 4.175, "vacuum_level_change_on_adding_sheet_eV": -0.236, "rigid_work_of_separation_J_per_m2": 0.88, "spacing_between_outer_planes_A": 2.354}, "largest_force_eV_per_A": 0.012, "structure_from_learned_potential": {"cell_A": [[3.959, 0.0, 0.0], [0.0, 8.701, 0.0], [0.0, 0.0, 26.588]], "symbols": ["Sn", "Sn", "S", "S", "Sn", "Sn", "S", "S", "Ag", "Ag", "Ag", "Ag", "Ag", "Ag", "Ag", "Ag", "Ag", "Ag", "Ag", "Ag", "Ag", "Ag", "Ag", "Ag", "Ag", "Ag"], "positions_A": [[1.41, 1.376, 16.604], [3.281, 3.482, 19.588], [1.291, 1.742, 19.219], [3.28, 3.898, 16.997], [1.448, 5.732, 16.65], [3.293, 7.869, 19.582], [1.305, 6.113, 19.221], [3.251, 8.249, 16.974], [-0.019, -0.014, 14.324], [0.001, 2.902, 14.417], [0.001, 5.813, 14.249], [1.982, 7.267, 12.872], [1.971, 1.462, 12.919], [1.99, 4.323, 12.898], [0.0, 5.801, 11.396], [0.0, 0.0, 11.396], [0.0, 2.9, 11.396], [1.98, 4.351, 9.91], [1.98, 7.251, 9.91], [1.98, 1.45, 9.91], [0.0, 2.9, 8.386], [0.0, 5.801, 8.386], [0.0, 0.0, 8.386], [1.98, 1.45, 7.0], [1.98, 4.351, 7.0], [1.98, 7.251, 7.0]]}, "structure_after_dft": {"cell_A": [[3.959, 0.0, 0.0], [0.0, 8.701, 0.0], [0.0, 0.0, 26.588]], "symbols": ["Sn", "Sn", "S", "S", "Sn", "Sn", "S", "S", "Ag", "Ag", "Ag", "Ag", "Ag", "Ag", "Ag", "Ag", "Ag", "Ag", "Ag", "Ag", "Ag", "Ag", "Ag", "Ag", "Ag", "Ag"], "positions_A": [[1.5, 1.36, 16.584], [3.405, 3.463, 19.585], [1.432, 1.734, 19.205], [3.423, 3.901, 16.984], [1.499, 5.705, 16.634], [3.418, 7.851, 19.569], [1.445, 6.105, 19.205], [3.422, 8.253, 16.957], [-0.021, -0.012, 14.25], [-0.006, 2.908, 14.32], [0.015, 5.804, 14.194], [1.981, 7.261, 12.843], [1.966, 1.459, 12.888], [1.989, 4.332, 12.858], [0.0, 5.801, 11.38], [0.0, 0.0, 11.38], [0.0, 2.9, 11.38], [1.98, 4.351, 9.935], [1.98, 7.251, 9.935], [1.98, 1.45, 9.935], [0.0, 2.9, 8.437], [0.0, 5.801, 8.437], [0.0, 0.0, 8.437], [1.98, 1.45, 7.071], [1.98, 4.351, 7.071], [1.98, 7.251, 7.071]]}}, {"contact_thickness": "7 planes", "contact_strains": [0.0062, -0.0287], "area_A2": 34.45, "weight": 0.5, "values": {"electron_barrier_eV": 0.705, "hole_barrier_eV": 1.433, "work_function_of_slab_underside_eV": 4.176, "vacuum_level_change_on_adding_sheet_eV": -0.32, "rigid_work_of_separation_J_per_m2": 0.888, "spacing_between_outer_planes_A": 2.274}, "largest_force_eV_per_A": 0.019, "structure_from_learned_potential": {"cell_A": [[3.959, 0.0, 0.0], [0.0, 8.701, 0.0], [0.0, 0.0, 28.072]], "symbols": ["Sn", "Sn", "S", "S", "Sn", "Sn", "S", "S", "Ag", "Ag", "Ag", "Ag", "Ag", "Ag", "Ag", "Ag", "Ag", "Ag", "Ag", "Ag", "Ag", "Ag", "Ag", "Ag", "Ag", "Ag", "Ag", "Ag", "Ag"], "positions_A": [[1.416, 1.379, 18.083], [3.288, 3.483, 21.072], [1.3, 1.745, 20.699], [3.291, 3.9, 18.481], [1.461, 5.733, 18.132], [3.3, 7.872, 21.066], [1.313, 6.118, 20.703], [3.259, 8.254, 18.457], [-0.018, -0.011, 15.809], [-0.0, 2.904, 15.906], [0.001, 5.814, 15.739], [1.982, 7.266, 14.358], [1.971, 1.462, 14.403], [1.989, 4.324, 14.383], [0.0, 5.801, 12.887], [0.0, 0.0, 12.887], [0.0, 2.9, 12.887], [1.98, 4.351, 11.386], [1.98, 7.251, 11.386], [1.98, 1.45, 11.386], [0.0, 2.9, 9.914], [0.0, 5.801, 9.914], [0.0, 0.0, 9.914], [1.98, 1.45, 8.38], [1.98, 4.351, 8.38], [1.98, 7.251, 8.38], [0.0, 0.0, 7.0], [0.0, 2.9, 7.0], [0.0, 5.801, 7.0]]}, "structure_after_dft": {"cell_A": [[3.959, 0.0, 0.0], [0.0, 8.701, 0.0], [0.0, 0.0, 28.072]], "symbols": ["Sn", "Sn", "S", "S", "Sn", "Sn", "S", "S", "Ag", "Ag", "Ag", "Ag", "Ag", "Ag", "Ag", "Ag", "Ag", "Ag", "Ag", "Ag", "Ag", "Ag", "Ag", "Ag", "Ag", "Ag", "Ag", "Ag", "Ag"], "positions_A": [[1.933, 1.349, 17.996], [3.903, 3.454, 21.009], [1.923, 1.733, 20.624], [3.902, 3.92, 18.415], [1.932, 5.737, 18.054], [3.905, 7.831, 21.02], [1.925, 6.096, 20.65], [3.904, 8.239, 18.417], [-0.0, -0.023, 15.73], [0.001, 2.907, 15.82], [0.007, 5.798, 15.704], [1.982, 7.25, 14.323], [1.979, 1.46, 14.376], [1.983, 4.332, 14.337], [0.0, 5.801, 12.879], [0.0, 0.0, 12.879], [0.0, 2.9, 12.879], [1.98, 4.351, 11.408], [1.98, 7.251, 11.408], [1.98, 1.45, 11.408], [0.0, 2.9, 9.962], [0.0, 5.801, 9.962], [0.0, 0.0, 9.962], [1.98, 1.45, 8.461], [1.98, 4.351, 8.461], [1.98, 7.251, 8.461], [0.0, 0.0, 7.097], [0.0, 2.9, 7.097], [0.0, 5.801, 7.097]]}}], "run_times": ["starting structure from the learned potential PET-MAD, 2 runs (26 to 29 atoms): 44 s each on 16 vCPUs (AMD EPYC).", "r²SCAN+rVV10 relaxation in our DFT code, 2 runs (26 to 29 atoms): 210 to 438 s each on 16 vCPUs (AMD EPYC, Intel Xeon).", "r²SCAN+rVV10 single point in our DFT code, 2 runs (26 to 29 atoms): 45 to 78 s each on 16 vCPUs (AMD EPYC).", "r²SCAN+rVV10 single points on the whole and its two parts in our DFT code (26 atoms): 34 s on 16 vCPUs (AMD EPYC).", "r²SCAN+rVV10 single points on the whole and its two parts in our DFT code (29 atoms): 68 s on 16 vCPUs (AMD EPYC)."]}